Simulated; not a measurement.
{"step": "Ti(CH2)(CH3)Cp2* → Ti(CH3)Cp2* + CH2*", "abbreviations": {"Cp": "cyclopentadienyl, C5H5"}, "face": "TiSi(210)", "about": "Part of a network of reactions for the thermal atomic layer deposition of TiSi on itself. The slab was cut from the crystal at rev-vdW-DF2's lattice (a = 6.520, b = 3.632, c = 4.994 Å), and is 8.2 Å thick, with its lowest 56% of atoms held and Si outermost. In rev-vdW-DF2 it had the lowest surface energy of 38 endings of 9 low-index faces that aren't polar, each in its smallest cell, at chemical potentials midway between those of the film's equilibria with its two neighbouring solids. In rev-vdW-DF2's tests of this slab with Cl, CO and an adatom, a finer k-mesh than the energies' moved an energy of adsorption by up to 0.005 eV (0.3%), a wider cell (where the site was the same) by 0.006 eV (0.4%), and more held layers by 0.03 eV (1.6%), where the percentages are of those energies' mean size.", "method": "Plane-wave PAW DFT in our DFT code. rev-vdW-DF2 made the structures and vibrations, from starts that learned potentials proposed, and r²SCAN+rVV10, optB88-vdW and RPBE are single points on those structures. optB88-vdW is close kin to rev-vdW-DF2, so their agreement shows little, and RPBE has no dispersion, so it binds large fragments too weakly. A star marks what is adsorbed. Each fragment is alone in its cell on a clean face, where a film that grows is crowded and rough. Energies are electronic, with no zero-point energy unless they say so. The slab is Ti64Si64, with its lowest 72 atoms held, in a cell of 1.95 nm² by 27.5 Å, with a dipole correction. Its k-mesh is 2×2 shifted for structures and 2×2 shifted for energies, which are extrapolated from a Gaussian smearing of 0.2 eV. Each energy had a search for lower electronic states. rev-vdW-DF2's also tested for a magnet, and the other methods have spin only where it found one. Wavenumbers are with the slab held still, so by the reduced mass the stretch of a bond to one of its atoms is too low, by up to about half where that atom is much the lighter. Reactants and products are each at their lowest found, and apart, from runs that aren't among those timed here. Atoms count as bonded within 1.22 times the sum of their covalent radii plus 0.1 Å, and hollows of different stacking aren't told apart.", "search": "The learned potential PET-MAD began 18 scans and 40 guesses with the bonds half made, and refined the lowest, which it also tried at 24 other places. Another learned potential climbed from 32 copies of the lowest tops. DFT tried 4 of the lowest paths, and a lower one may exist. Moves between sites and conformers are taken to be faster than the step. One calculator jumped between all these structures, which is the likely cause of any warning on its trajectory's energy.", "known_errors": ["Against 15 barriers of small molecules on Ru, Rh, Ir and NiAl, derived from measurements (three are those of functionals that match molecular beams, one of them RPBE), the mean absolute error was 0.41 eV (46% of the mean size) in rev-vdW-DF2, 0.50 (55%) in r²SCAN+rVV10, 0.35 (39%) in optB88-vdW and 0.16 (18%) in RPBE. On average rev-vdW-DF2 put the 7 from the gas 0.56 eV (77%) too low, the 5 splittings on the surface 0.29 eV (31%) too low and the 3 recombinations 0.28 eV (22%) too high. In rev-vdW-DF2, 29 differences between them of over 0.2 eV (0.87 on average) were 58% off, and 86% had the right sign. So rev-vdW-DF2 missed our pass mark (0.2 eV and 25%, with differences under 50% off and 85% right in sign). RPBE met it. Trends between faces are barely tested. No measured case had a halogen, a precursor or a large ligand, or was on Mo or a silicide.", "In all 26 whole reactions that were checked against tabulated enthalpies (of metal halides, carbonyls and RuO₄), all four methods put the way from the gaseous precursor to the film too far uphill, by a mean 1.6 to 1.9 eV a molecule (47% to 57% of the mean size). Their spread doesn't show this error, and how it's shared among the steps is unknown.", "A random 162 steps were searched again on PET-MAD alone, about three times as hard and from another seed. In rev-vdW-DF2 its top was over 0.1 eV lower (about 14% of a typical barrier) in 24, and that much higher in 11. Only 10 of the lower ones were converged saddles that lead to the products, and those were at most 0.5 eV lower.", "As a test of the program alone, VASP made r²SCAN+rVV10 single points on the same structures for 1099 steps of smaller fragments without spin. Its barriers differed from our DFT code's by a mean 0.004 eV (0.6% of their mean size), and by at most 0.03."], "outcome": "The top is a saddle that was converged on DFT's forces, with a negative curvature along its mode. DFT relaxations from its two sides gave the structures before and after it. Those could stop at 0.05 eV/Å, so either may be a shelf and no true minimum.", "top_above_the_reactants_eV": {"r²SCAN+rVV10": 0.86, "optB88-vdW": 0.82, "RPBE": 0.82}, "reaction_energy_eV": {"rev-vdW-DF2": -0.1, "r²SCAN+rVV10": -0.09, "optB88-vdW": -0.09, "RPBE": -0.11, "range": "0.02 eV, of values near zero (0.01 eV without RPBE)", "signs": "agree"}, "rates": {"about": "By transition-state theory, at kT/h over the highest in free energy of the top and the two sides, with no tunnelling, diffusion or count of equivalent paths. Where two fragments meet, a constant is per site, and is to be multiplied by both coverages. The adsorbate's atoms vibrate harmonically on a rigid slab, with imaginary modes and those under 50 cm⁻¹ raised to that, which understates the entropy of what is loosely bound.", "°C": [200, 300, 400], "forward": {"rev-vdW-DF2_zero_point_change_to_the_top_eV": -0.08, "rev-vdW-DF2_prefactor_over_the_top_at_300_°C_per_s": "1.0e+13", "log10_rate_constant_per_s": {"rev-vdW-DF2": [5.4, 6.8, 7.8], "r²SCAN+rVV10": [4.6, 6.2, 7.2], "optB88-vdW": [5.0, 6.5, 7.5], "RPBE": [5.1, 6.5, 7.5], "range": [0.8, 0.6, 0.6], "range_without_RPBE": [0.8, 0.6, 0.6]}}, "backward": {"rev-vdW-DF2_zero_point_change_to_the_top_eV": -0.02, "rev-vdW-DF2_prefactor_over_the_top_at_300_°C_per_s": "6.5e+12", "log10_rate_constant_per_s": {"rev-vdW-DF2": [3.5, 5.2, 6.3], "r²SCAN+rVV10": [2.9, 4.6, 5.9], "optB88-vdW": [3.4, 5.0, 6.2], "RPBE": [3.1, 4.9, 6.1], "range": [0.6, 0.6, 0.4], "range_without_RPBE": [0.6, 0.6, 0.4]}}}, "in_rev-vdW-DF2": {"apart": {"Ti(CH2)(CH3)Cp2*": "Ti to 1 Si; C to 1 Si and 2 Ti; C to 1 Ti; H to 1 Ti (×2)", "Ti(CH3)Cp2*": "Ti to 1 Si; C to 1 Ti; H to 1 Ti", "CH2*": "C to 1 Si and 2 Ti"}, "along_the_path": {"before": {"eV_against_the_top_on_the_structures_mesh": -0.78, "parting_Ti1–C2_Å": 2.42, "bonded": "Ti to 1 Si; C to 1 Si and 2 Ti; C to 1 Ti; H to 1 Ti (×2)"}, "top": {"eV_against_the_top_on_the_structures_mesh": 0.0, "parting_Ti1–C2_Å": 3.82, "bonded": "Ti to 1 Si; C to 1 Si and 2 Ti; H to 1 Ti (×3); C to 1 Ti"}, "after": {"eV_against_the_top_on_the_structures_mesh": -0.21, "parting_Ti1–C2_Å": 4.3, "bonded": "Ti to 1 Si; C to 1 Si and 2 Ti; H to 1 Ti (×3); C to 1 Ti"}}, "at_the_top": {"bonds_to_the_slab_Å": {"Ti1–Si(s)": [2.74], "C2–Ti(s)": [2.1, 2.15], "C2–Si(s)": [2.21], "H4–Ti(s)": [2.08], "C5–Ti(s)": [2.4], "H6–Ti(s)": [2.13], "H7–Ti(s)": [2.12]}, "own_bonds_Å": {"Ti1–C5": 2.18, "Ti1–C9": 2.36, "Ti1–C11": 2.39, "C9–C11": 1.43, "Ti1–C13": 2.42, "C11–C13": 1.41, "Ti1–C15": 2.42, "C13–C15": 1.42, "Ti1–C17": 2.4, "C9–C17": 1.42, "C15–C17": 1.41, "Ti1–C19": 2.4, "Ti1–C21": 2.41, "C19–C21": 1.41, "Ti1–C23": 2.42, "C21–C23": 1.42, "Ti1–C25": 2.4, "C23–C25": 1.41, "Ti1–C27": 2.37, "C19–C27": 1.42, "C25–C27": 1.42}, "bader_charge_e": -0.75, "bader_charges_e": {"Ti1": 1.57, "C2": -0.93, "C5": -0.5, "C9": -0.14, "C11": -0.12, "C13": -0.14, "C15": -0.16, "C17": -0.1, "C19": -0.12, "C21": -0.12, "C23": -0.12, "C25": -0.15, "C27": -0.16}, "work_function_eV": {"clean": 4.58, "with_it": 3.73}, "d_band_centre_of_the_bonded_atoms_when_clean_eV": 1.03, "largest_move_of_a_slab_atom_Å": 0.25, "wavenumbers_cm-1": "199i 49 54 70 80 87 96 112 168 207 237 252 264 282 290 314 323 342 387 396 454 466 490 507 572 587 589 593 596 627 694 786 799 802 806 815 817 824 832 835 848 891 898 904 921 979 1002 1011 1016 1036 1056 1058 1063 1075 1130 1133 1231 1253 1359 1362 1368 1370 1372 1421 1424 1427 1431 1433 1437 2675 2745 2780 2925 2968 2983 3087 3111 3120 3130 3133 3139 3146 3152 3155", "structure_Å": "Ti1 0.00 0.00 2.80; C2 -0.11 -3.21 0.73; H3 -0.79 -3.42 1.58; H4 0.91 -3.28 1.18; C5 0.46 2.04 2.20; H6 -0.30 2.55 1.54; H7 1.49 2.19 1.76; H8 0.52 2.72 3.06; C9 -1.54 0.56 4.49; H10 -1.17 1.02 5.41; C11 -1.70 -0.83 4.26; H12 -1.48 -1.63 4.96; C13 -2.20 -1.00 2.95; H14 -2.48 -1.94 2.48; C15 -2.37 0.29 2.38; H16 -2.87 0.52 1.44; C17 -1.97 1.26 3.34; H18 -2.01 2.33 3.21; C19 1.18 -0.68 4.77; H20 0.67 -0.72 5.73; C21 1.88 0.43 4.25; H22 1.99 1.40 4.72; C23 2.41 0.06 2.99; H24 3.02 0.68 2.33; C25 2.03 -1.28 2.73; H26 2.32 -1.85 1.85; C27 1.25 -1.74 3.82; H28 0.81 -2.73 3.92; Si(s) -0.14 -0.71 0.15; Si(s) -0.49 -4.82 -0.73; Ti(s) 1.35 -2.98 -0.83; Ti(s) -1.77 -2.66 -0.43; Ti(s) 0.72 1.77 -0.17"}}, "notes": ["Whatever has over nine atoms other than H is in a wider cell than the rest. Each energy is taken against its own cell's clean slab."], "run_times": ["a search for a fragment's poses with the learned potential PET-MAD (156 atoms): 1,064 s on 16 vCPUs (AMD EPYC).", "a search for a step's saddles with the learned potential PET-MAD (156 atoms): 1,022 s on 16 vCPUs (AMD EPYC).", "rev-vdW-DF2 search for a saddle and its ends in our DFT code, with the learned potential PET-MAD choosing the steps, 2 runs (156 atoms): 2,273 to 5,603 s each on 16 vCPUs (AMD EPYC, Intel Xeon).", "rev-vdW-DF2 relaxation of a slab in our DFT code (128 atoms): 98 s on 16 vCPUs (AMD EPYC).", "rev-vdW-DF2 single point on a slab in our DFT code, with a search for lower electronic states, 3 runs (128 to 156 atoms): 168 to 702 s each on 16 vCPUs (AMD EPYC, Intel Xeon).", "r²SCAN+rVV10 single point on a slab in our DFT code, with a search for lower electronic states, 2 runs (128 to 156 atoms): 203 to 363 s each on 16 vCPUs (AMD EPYC, Intel Xeon).", "optB88-vdW single point on a slab in our DFT code, with a search for lower electronic states, 2 runs (128 to 156 atoms): 97 to 154 s each on 16 vCPUs (Intel Xeon).", "RPBE single point on a slab in our DFT code, with a search for lower electronic states, 2 runs (128 to 156 atoms): 49 to 70 s each on 16 vCPUs (AMD EPYC).", "searches for saddles and their ends with a learned potential, and not DFT (156 atoms): 34 s on one shared H100.", "rev-vdW-DF2 force constants of an adsorbate by finite differences in our DFT code, 5 runs (156 atoms): 1,072 to 4,555 s each on 16 vCPUs (AMD EPYC, Intel Xeon)."]}